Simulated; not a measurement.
{"formula": "Al2AsP", "space_group": "P-4m2", "property": "band gap", "method": {"name": "HSE06, without phonons or spin–orbit coupling, but for the values that name the coupling", "program": "dft", "known_error": "In our tests on 150 semiconductors to which it gave 1 to 4 eV, HSE06 missed the measured gap by 0.3 eV on average, and was up to about 1 eV too narrow in ionic ones."}, "notes": ["In our tests on 16 gaps under 4 eV, HSE06 with the coupling was 0.2 eV narrower than measured on average, and it can be 1 eV narrower in an ionic crystal."], "values": {"band_gap_eV": 1.91, "gap_type": "indirect", "valence_top_at": "Γ", "conduction_bottom_at": "M", "least_direct_gap_eV": 2.13, "least_direct_gap_at": "Γ", "band_gap_with_spin_orbit_eV": 1.85}, "structure": {"cell": {"a": 3.943, "c": 5.578}, "sites": [["Al", "2g", 0, 0.5, 0.2581], ["As", "1a", 0, 0, 0], ["P", "1c", 0.5, 0.5, 0.5]], "relaxed_in": "r²SCAN", "starting_structure": "a calculated one, made by putting other elements into a structure from the Materials Project or the Crystallography Open Database and relaxing it with the learned potential PET-OMat"}, "ground_state": {"method": "r²SCAN", "program": "dft", "energy_above_hull_meV_per_atom": 7, "band_gap_eV": 1.59, "magnetic_order": "none"}, "notes_on_the_results": {"notes": ["The gap with spin–orbit coupling is HSE06's, less the 0.06 eV that the coupling takes from the gap in r²SCAN on this structure."]}, "run_times": {"this_property": ["HSE06 single point (4 atoms, 108 k-points): 5 s on 16 vCPUs (AMD EPYC).", "r²SCAN+SOC single point with band energies (4 atoms, 96 k-points, with a search for the band edges over many further k-points): 27 s on 4 vCPUs (Intel Xeon).", "Together these used 3.1 vCPU-minutes.", "Of these, the runs added for a study of the band edges with spin–orbit coupling (methods run: r²SCAN+SOC) used 1.8 vCPU-minutes.", "A calculation may also rest on runs that weren't added for it."]}}